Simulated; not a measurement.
{"material": "monolayer MoTe₂ on 1T-TaSe₂", "family": "contacts to monolayer semiconductors", "design": {"channel": "MoTe2", "contact": "1T-TaSe2", "face": null}, "system": "monolayer MoTe₂ on 1T-TaSe₂", "channel": "MoTe₂", "contact": "1T-TaSe₂", "contact_structure": "1T", "contact_face": "(0001)", "method": "One unstrained sheet on a slab of the contact, relaxed in r²SCAN+rVV10 by our DFT code, with 0.1 eV of Gaussian smearing, from a structure that the learned potential PET-MAD had chosen and relaxed. The Fermi level and the electrostatic potential are from r²SCAN+rVV10 single points in our DFT code. The work of separation is from r²SCAN+rVV10 single points on the whole and its two parts, in our DFT code. The free sheet's HSE06 band edges, from our DFT code, with corrections for spin–orbit coupling and the k-mesh from r²SCAN+rVV10 in VASP 6.6.1 (our patched build), are placed by the electrostatic potential at the sheet's innermost atoms. The values are the cells' weighted mean. The contact's top face has distorted and its underside hasn't, so the change in the vacuum level is counted from that top face, with the sheet removed and the contact's atoms left in place. That face's work function is from a single point on each bare slab, in r²SCAN+rVV10 in our DFT code, and wasn't checked against experiment.", "check_against_measurements": {"summary": "Against published spectra of 18 monolayers on clean conductors (such as those of Bruix et al.), hole barriers were 0.20 eV off (root mean square, and 0.64 at worst), and the change from one channel to another 0.13 eV off, while three monolayer transistors' electron barriers (Xing et al. and Liu et al.) were 0.16 to 0.63 eV under the calculated ones. The change from one contact to another is much less sure: in those spectra it was 0.23 eV off, no better than predicting no change (0.20), and in devices, mostly of thicker flakes that were calculated as one sheet, it was 0.34 eV off against 0.42, a gain that rests on one laboratory's series, with only 5 of 14 large calculated changes measured at half their size or more. One more measured contact gave no result, as its relaxation didn't settle. A later comparison, with one spectrum each of MoSSe, WSSe, PtTe₂, phosphorene, arsenene and PbI₂ (such as that of Sakano et al.), was worse: their hole barriers were 0.38 eV off (0.73 for phosphorene), and a change of channel 0.41 eV, against 0.73 for predicting none. Beyond those, only the dichalcogenides of Mo and W, PtSe₂, InSe and GaSe were compared. The other properties, the metallic compounds and most of the other contacts weren't.", "properties": {"electron barrier": {"bar": "missed, with an error of 0.23 eV in a change of contact in spectra, against 0.20 for predicting no change, though it met the bar in devices and, over all the spectra, for a change of channel", "least_change_taken_as_resolved": "0.45 eV"}, "hole barrier": {"bar": "missed, with an error of 0.23 eV in a change of contact in spectra, against 0.20 for predicting no change, though it met the bar in devices and, over all the spectra, for a change of channel", "least_change_taken_as_resolved": "0.45 eV"}}, "failed": {"a barrier's change between two contacts, against spectra": "an error in a change of 0.23 eV, against a bar of 0.40 and 0.20 for predicting no change, though it beat that against devices"}}, "limits": "This is an ideal, clean and static contact to an undoped sheet, unlike a metal that is evaporated straight onto one. The free sheet's edges are moved rigidly, which leaves out the contact's screening of the gap and the mixing of their states. Barriers read from transistors can be far lower. Only pure Fe, Co and Ni have spin, and no charge density wave is looked for, though a contact's free top layer can relax into one. The sheet can shift one thin slab's work function by up to about 0.3 eV.", "definitions": "The electron barrier is the sheet's conduction edge less the Fermi level, and the hole barrier the Fermi level less its valence edge. The spacing is between the two facing planes of atoms. The work of separation parts the two without letting either relax.", "free_sheet": {"structure": "2H", "lattice_A": [3.539, 3.539], "ionisation_energy_eV": 5.079, "electron_affinity_eV": 3.703}, "values": {"electron_barrier_eV": null, "hole_barrier_eV": null, "work_function_of_slab_underside_eV": 4.836, "work_function_of_bare_top_face_eV": 4.943, "vacuum_level_change_on_adding_sheet_eV": -0.194, "rigid_work_of_separation_J_per_m2": 0.352, "spacing_between_outer_planes_A": 3.384}, "cells": [{"contact_thickness": "2 layers", "contact_strains": [0.0151, 0.0151], "area_A2": 10.85, "weight": 0.621, "values": {"electron_barrier_eV": null, "hole_barrier_eV": null, "work_function_of_slab_underside_eV": 4.844, "work_function_of_bare_top_face_eV": 4.833, "vacuum_level_change_on_adding_sheet_eV": -0.196, "rigid_work_of_separation_J_per_m2": 0.385, "spacing_between_outer_planes_A": 3.241}, "largest_force_eV_per_A": 0.004, "structure_from_learned_potential": {"cell_A": [[3.539, 0.0, 0.0], [-1.769, 3.065, 0.0], [0.0, 0.0, 30.581]], "symbols": ["Mo", "Te", "Te", "Se", "Ta", "Se", "Se", "Ta", "Se"], "positions_A": [[1.773, 3.016, 21.788], [1.774, 5.057, 23.581], [1.775, 5.058, 19.986], [-0.007, -0.042, 16.615], [1.761, 0.979, 15.007], [-0.006, 2.002, 13.405], [0.0, 0.0, 10.213], [1.769, 1.022, 8.607], [0.0, 2.043, 7.0]]}, "structure_after_dft": {"cell_A": [[3.539, 0.0, 0.0], [-1.769, 3.065, 0.0], [0.0, 0.0, 30.581]], "symbols": ["Mo", "Te", "Te", "Se", "Ta", "Se", "Se", "Ta", "Se"], "positions_A": [[1.771, 3.025, 21.654], [1.771, 5.068, 23.448], [1.771, 5.068, 19.86], [0.001, -0.027, 16.619], [1.77, 0.995, 15.008], [0.0, 2.017, 13.394], [0.0, 0.0, 10.356], [1.769, 1.022, 8.747], [0.0, 2.043, 7.132]]}}, {"contact_thickness": "2 layers", "contact_strains": [-0.0247, -0.0247], "area_A2": 130.14, "weight": 0.379, "values": {"electron_barrier_eV": null, "hole_barrier_eV": null, "work_function_of_slab_underside_eV": 4.823, "work_function_of_bare_top_face_eV": 5.122, "vacuum_level_change_on_adding_sheet_eV": -0.19, "rigid_work_of_separation_J_per_m2": 0.297, "spacing_between_outer_planes_A": 3.619}, "largest_force_eV_per_A": 0.028, "structure_from_learned_potential": {"cell_A": [[-0.0, 12.259, 0.0], [-10.616, -6.129, 0.0], [0.0, 0.0, 31.131]], "symbols": ["Mo", "Te", "Te", "Mo", "Te", "Te", "Mo", "Te", "Te", "Mo", "Te", "Te", "Mo", "Te", "Te", "Mo", "Te", "Te", "Mo", "Te", "Te", "Mo", "Te", "Te", "Mo", "Te", "Te", "Mo", "Te", "Te", "Mo", "Te", "Te", "Mo", "Te", "Te", "Se", "Se", "Se", "Se", "Se", "Se", "Se", "Se", "Se", "Se", "Se", "Se", "Se", "Ta", "Ta", "Ta", "Ta", "Ta", "Ta", "Ta", "Ta", "Ta", "Ta", "Ta", "Ta", "Ta", "Se", "Se", "Se", "Se", "Se", "Se", "Se", "Se", "Se", "Se", "Se", "Se", "Se", "Se", "Se", "Se", "Se", "Se", "Se", "Se", "Se", "Se", "Se", "Se", "Se", "Se", "Ta", "Ta", "Ta", "Ta", "Ta", "Ta", "Ta", "Ta", "Ta", "Ta", "Ta", "Ta", "Ta", "Se", "Se", "Se", "Se", "Se", "Se", "Se", "Se", "Se", "Se", "Se", "Se", "Se"], "positions_A": [[-18.724, 1.708, 22.332], [-18.726, 3.747, 24.128], [-18.72, 3.754, 20.533], [-15.189, 1.702, 22.334], [-15.183, 3.741, 24.131], [-15.181, 3.743, 20.534], [-16.952, 4.765, 22.338], [-16.957, 6.809, 24.126], [-16.949, 6.798, 20.534], [-18.725, 7.832, 22.326], [-18.724, 9.874, 24.119], [-18.721, 9.875, 20.524], [-13.414, 4.765, 22.339], [-13.413, 6.81, 24.131], [-13.406, 6.808, 20.55], [-15.187, 7.83, 22.337], [-15.188, 9.875, 24.126], [-15.188, 9.868, 20.534], [-16.957, 10.898, 22.329], [-16.957, 12.938, 24.125], [-16.956, 12.942, 20.527], [-9.876, 4.77, 22.326], [-9.873, 6.809, 24.126], [-9.872, 6.82, 20.529], [-11.641, 7.838, 22.338], [-11.646, 9.88, 24.129], [-11.648, 9.881, 20.538], [-13.42, 10.898, 22.334], [-13.416, 12.94, 24.126], [-13.424, 12.939, 20.53], [-9.878, 10.904, 22.332], [-9.878, 12.945, 24.122], [-9.883, 12.945, 20.528], [-11.651, 13.966, 22.329], [-11.64, 16.004, 24.126], [-11.647, 16.009, 20.526], [-0.021, 0.02, 16.807], [-0.785, 3.288, 16.799], [-3.354, 0.95, 16.967], [-5.776, -1.345, 17.078], [-8.168, -3.679, 17.0], [-1.623, 6.728, 16.86], [-4.011, 4.202, 16.846], [-6.563, 1.87, 17.064], [-8.934, -0.438, 17.078], [-2.458, 9.982, 16.829], [-5.009, 7.533, 16.884], [-7.415, 5.196, 16.837], [-9.756, 2.802, 17.017], [-1.63, 1.298, 15.202], [-1.932, 4.876, 15.272], [-4.847, 2.203, 15.244], [-7.093, 0.023, 15.254], [-9.348, -2.14, 15.246], [-3.264, 8.206, 15.287], [-5.49, 5.403, 15.288], [-7.852, 3.084, 15.248], [-10.094, 0.901, 15.263], [-4.09, -0.879, 15.247], [-6.331, -3.033, 15.265], [-8.705, 6.915, 15.222], [-0.31, 10.212, 15.225], [-1.938, -0.565, 13.644], [-2.775, 2.882, 13.677], [-5.236, 0.482, 13.438], [-7.612, -1.815, 13.441], [-10.154, -4.151, 13.639], [-3.555, 6.16, 13.693], [-6.016, 3.739, 13.506], [-8.409, 1.403, 13.439], [-0.211, 5.239, 13.507], [-4.425, 9.494, 13.497], [-6.769, 7.118, 13.685], [-9.173, 4.775, 13.647], [-1.109, 8.45, 13.69], [0.0, 0.0, 10.352], [-0.817, 3.3, 10.352], [-3.267, 0.943, 10.352], [-5.716, -1.414, 10.352], [-8.166, -3.772, 10.352], [-1.633, 6.601, 10.352], [-4.083, 4.243, 10.352], [-6.533, 1.886, 10.352], [-8.983, -0.472, 10.352], [-2.45, 9.901, 10.352], [-4.9, 7.544, 10.352], [-7.35, 5.186, 10.352], [-9.8, 2.829, 10.352], [-1.361, 1.414, 8.679], [-2.178, 4.715, 8.679], [-4.628, 2.357, 8.679], [-7.078, 0.0, 8.679], [-9.528, -2.357, 8.679], [-2.994, 8.015, 8.679], [-5.444, 5.658, 8.679], [-7.894, 3.3, 8.679], [-10.344, 0.943, 8.679], [-3.811, -0.943, 8.679], [-6.261, -3.3, 8.679], [-8.711, 6.601, 8.679], [-0.544, 10.373, 8.679], [-1.906, -0.472, 7.0], [-2.722, 2.829, 7.0], [-5.172, 0.472, 7.0], [-7.622, -1.886, 7.0], [-10.072, -4.243, 7.0], [-3.539, 6.129, 7.0], [-5.989, 3.772, 7.0], [-8.439, 1.414, 7.0], [-0.272, 5.186, 7.0], [-4.355, 9.43, 7.0], [-6.805, 7.072, 7.0], [-9.255, 4.715, 7.0], [-1.089, 8.487, 7.0]]}, "structure_after_dft": {"cell_A": [[-0.0, 12.259, 0.0], [-10.616, -6.129, 0.0], [0.0, 0.0, 31.131]], "symbols": ["Mo", "Te", "Te", "Mo", "Te", "Te", "Mo", "Te", "Te", "Mo", "Te", "Te", "Mo", "Te", "Te", "Mo", "Te", "Te", "Mo", "Te", "Te", "Mo", "Te", "Te", "Mo", "Te", "Te", "Mo", "Te", "Te", "Mo", "Te", "Te", "Mo", "Te", "Te", "Se", "Se", "Se", "Se", "Se", "Se", "Se", "Se", "Se", "Se", "Se", "Se", "Se", "Ta", "Ta", "Ta", "Ta", "Ta", "Ta", "Ta", "Ta", "Ta", "Ta", "Ta", "Ta", "Ta", "Se", "Se", "Se", "Se", "Se", "Se", "Se", "Se", "Se", "Se", "Se", "Se", "Se", "Se", "Se", "Se", "Se", "Se", "Se", "Se", "Se", "Se", "Se", "Se", "Se", "Se", "Ta", "Ta", "Ta", "Ta", "Ta", "Ta", "Ta", "Ta", "Ta", "Ta", "Ta", "Ta", "Ta", "Se", "Se", "Se", "Se", "Se", "Se", "Se", "Se", "Se", "Se", "Se", "Se", "Se"], "positions_A": [[-18.715, 1.692, 22.298], [-18.718, 3.735, 24.095], [-18.713, 3.744, 20.513], [-15.185, 1.686, 22.297], [-15.174, 3.725, 24.099], [-15.171, 3.725, 20.5], [-16.939, 4.748, 22.306], [-16.951, 6.796, 24.094], [-16.942, 6.78, 20.511], [-18.719, 7.817, 22.29], [-18.719, 9.86, 24.084], [-18.715, 9.861, 20.491], [-13.403, 4.743, 22.303], [-13.403, 6.794, 24.094], [-13.394, 6.79, 20.526], [-15.179, 7.814, 22.303], [-15.184, 9.861, 24.091], [-15.186, 9.851, 20.502], [-16.951, 10.883, 22.292], [-16.951, 12.923, 24.092], [-16.954, 12.927, 20.494], [-9.869, 4.756, 22.288], [-9.864, 6.795, 24.092], [-9.863, 6.808, 20.498], [-11.628, 7.824, 22.304], [-11.642, 9.869, 24.094], [-11.64, 9.869, 20.506], [-13.416, 10.882, 22.295], [-13.413, 12.925, 24.088], [-13.422, 12.925, 20.498], [-9.872, 10.893, 22.3], [-9.874, 12.935, 24.09], [-9.881, 12.932, 20.5], [-11.646, 13.952, 22.293], [-11.631, 15.99, 24.091], [-11.639, 15.993, 20.492], [-0.021, 0.018, 16.779], [-0.78, 3.296, 16.753], [-3.361, 0.952, 16.949], [-5.778, -1.346, 17.041], [-8.17, -3.686, 16.976], [-1.612, 6.713, 16.801], [-4.016, 4.209, 16.775], [-6.552, 1.872, 17.017], [-8.929, -0.43, 17.034], [-2.472, 9.977, 16.782], [-4.994, 7.541, 16.814], [-7.4, 5.182, 16.782], [-9.746, 2.801, 16.983], [-1.636, 1.307, 15.188], [-1.924, 4.869, 15.21], [-4.828, 2.189, 15.181], [-7.085, 0.026, 15.194], [-9.35, -2.132, 15.206], [-3.242, 8.198, 15.225], [-5.486, 5.408, 15.216], [-7.831, 3.074, 15.196], [-10.084, 0.905, 15.204], [-4.094, -0.867, 15.206], [-6.348, -3.019, 15.216], [-8.71, 6.908, 15.202], [-0.319, 10.218, 15.21], [-1.941, -0.549, 13.615], [-2.775, 2.872, 13.625], [-5.232, 0.472, 13.375], [-7.619, -1.816, 13.388], [-10.146, -4.158, 13.611], [-3.549, 6.157, 13.628], [-6.013, 3.737, 13.439], [-8.409, 1.405, 13.38], [-0.209, 5.236, 13.442], [-4.424, 9.49, 13.452], [-6.781, 7.13, 13.643], [-9.188, 4.765, 13.618], [-1.093, 8.457, 13.641], [0.0, 0.0, 10.426], [-0.817, 3.3, 10.426], [-3.267, 0.943, 10.426], [-5.716, -1.414, 10.426], [-8.166, -3.772, 10.426], [-1.633, 6.601, 10.426], [-4.083, 4.243, 10.426], [-6.533, 1.886, 10.426], [-8.983, -0.472, 10.426], [-2.45, 9.901, 10.426], [-4.9, 7.544, 10.426], [-7.35, 5.186, 10.426], [-9.8, 2.829, 10.426], [-1.361, 1.414, 8.761], [-2.178, 4.715, 8.761], [-4.628, 2.357, 8.761], [-7.078, 0.0, 8.761], [-9.528, -2.357, 8.761], [-2.994, 8.015, 8.761], [-5.444, 5.658, 8.761], [-7.894, 3.3, 8.761], [-10.344, 0.943, 8.761], [-3.811, -0.943, 8.761], [-6.261, -3.3, 8.761], [-8.711, 6.601, 8.761], [-0.544, 10.373, 8.761], [-1.906, -0.472, 7.083], [-2.722, 2.829, 7.083], [-5.172, 0.472, 7.083], [-7.622, -1.886, 7.083], [-10.072, -4.243, 7.083], [-3.539, 6.129, 7.083], [-5.989, 3.772, 7.083], [-8.439, 1.414, 7.083], [-0.272, 5.186, 7.083], [-4.355, 9.43, 7.083], [-6.805, 7.072, 7.083], [-9.255, 4.715, 7.083], [-1.089, 8.487, 7.083]]}}], "notes_on_the_results": {"why_null": "Values of electron_barrier_eV and hole_barrier_eV that aren't known to be sound are left out.", "notes": ["in the second cell, the contact's top layer has distorted, by up to 0.30 Å, as in a charge density wave that fits this cell or by the sheet's pull, while the slab's bottom was held flat, so the barriers include any change that this makes in the contact"]}, "run_times": ["starting structure from the learned potential PET-MAD, 2 runs (9 to 114 atoms): 24 to 78 s each on 16 vCPUs (AMD EPYC).", "r²SCAN+rVV10 relaxation in our DFT code (9 atoms): 63 s on 16 vCPUs (AMD EPYC).", "r²SCAN+rVV10 single point in our DFT code (9 atoms): 27 s on 16 vCPUs (AMD EPYC).", "r²SCAN+rVV10 single points on the whole and its two parts in our DFT code (9 atoms): 28 s on 16 vCPUs (AMD EPYC).", "r²SCAN+rVV10 relaxation in our DFT code (114 atoms): 948 s on 60 vCPUs (AMD EPYC).", "r²SCAN+rVV10 single point in our DFT code (114 atoms): 260 s on 60 vCPUs (AMD EPYC).", "r²SCAN+rVV10 single points on the whole and its two parts in our DFT code (114 atoms): 196 s on 60 vCPUs (AMD EPYC).", "single point in r²SCAN+rVV10, in our DFT code (6 atoms): 41 s on 8 vCPUs (Intel Xeon).", "single point in r²SCAN+rVV10, in our DFT code (78 atoms): 202 s on 16 vCPUs (Intel Xeon)."]}